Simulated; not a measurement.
{"formula": "HgBeSe2", "space_group": "P-4m2", "property": "spin–orbit splittings at the band edges", "method": {"name": "r²SCAN with spin–orbit coupling", "program": "dft", "known_error": "In our tests on 11 semiconductors with no atom heavier than tellurium, r²SCAN's split-off energies were typically 5% under the measured ones (in Carrier and Wei, arXiv:cond-mat/0403409), while its gaps are usually too narrow, and its spin splittings have had only one test against measurement (Sakano et al., arXiv:1205.3005)."}, "notes": ["The bands, and so the gap, were made self-consistent with spin–orbit coupling, with no atom moved."], "caution": "The crystal's structure or ground state is in some doubt; see the notes after the results.", "values": {"r²SCAN_gap_without_the_coupling_eV": 0.97, "r²SCAN_gap_with_the_coupling_eV": 0.88, "valence_top_at": "Γ", "conduction_bottom_at": "Γ", "valence_spin_splitting_meV": 0, "valence_spin_splitting_coefficient_α_eV_Å": 0.08, "conduction_spin_splitting_meV": 0, "conduction_spin_splitting_coefficient_α_eV_Å": 0.25}, "structure": {"cell": {"a": 3.915, "c": 5.918}, "sites": [["Hg", "1a", 0, 0, 0], ["Be", "1c", 0.5, 0.5, 0.5], ["Se", "2g", 0, 0.5, 0.3015]], "relaxed_in": "r²SCAN", "starting_structure": "a calculated one from the Open Quantum Materials Database"}, "ground_state": {"method": "r²SCAN", "program": "dft", "energy_above_hull_meV_per_atom": 78, "magnetic_order": "none"}, "notes_on_the_results": {"notes": ["Without the coupling, neither edge is a threefold level that lies clear of the other bands, so no split-off energy is given.", "Spins at the valence edge: the band's two branches lie within 1 meV of each other. Near Γ they part by 2αk, with a linear coefficient α of 0.08 eV Å across [0 0 1] and next to nothing along it. The two branches carry next to no spin.", "Spins at the conduction edge: the band's two branches lie within 1 meV of each other. Near Γ they part by 2αk, with a linear coefficient α of 0.25 eV Å across [0 0 1] and next to nothing along it. The spins turn the opposite way to k as k goes round the point, in Dresselhaus's pattern. Their component along any one axis makes up at most 50% of their squared length, with each direction of k weighted by its splitting squared. Rashba's pattern makes up 0% of the spins' squared length, with the same weights.", "The remaining notes are on the crystal's structure and ground state.", "Without spin–orbit coupling, a narrow gap in r²SCAN of a compound of Sb, Te, Hg or Tl can be too wide as well as too narrow."]}, "run_times": {"this_property": ["r²SCAN+SOC single point with band energies (4 atoms, 150 k-points, with a search for the band edges over many further k-points): 8 s on 16 vCPUs (AMD EPYC)."]}}